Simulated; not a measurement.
{"material": "RhSn on 4H-SiC(0001)", "family": "contacts to silicon carbide", "design": {"semiconductor": "4H-SiC", "face": "(0001)", "contact": "RhSn"}, "name": "RhSn on 4H-SiC(0001)", "semiconductor": "4H-SiC", "semiconductor_face": "(0001)", "contact": "RhSn", "contact_structure": "relaxed from COD 1538742", "contact_space_group": "P2_13", "spin": "none, so any magnetic order is left out", "terminating_element": null, "segregated_element": null, "method": "Periodic cells of alternating semiconductor and contact, each with two interfaces and its own orientation of the contact, which takes the strain. The learned potential PET-MAD chose each cell's endings and arrangement. Our DFT code then relaxed all but the semiconductor's middle in r²SCAN (PAW, 480 eV). A barrier joins r²SCAN's Fermi level to the bulk's HSE06 band edges through the electrostatic potential in that middle, with spin–orbit coupling in the valence edge. It is the named face's, and the interface energy is the mean of that face's and the opposite one's. The interface energy is against the bulk semiconductor and the strained contact, whose strain energy is the learned potential's, at the chemical potentials given, which are in the middle of any range that is left free, and against the pure element for any added atoms. That with no reservoir has each cell at the potentials that favour it least, of those that the two crystals allow. A relaxation has settled once its forces are under 0.12 eV/Å and the next step promises under 0.03 eV, or once they are under 0.35 eV/Å and two steps have gained under 0.03 eV.", "check_against_measurements": {"summary": "This method failed its comparison with measurements on such contacts. Against 8 published barriers of cleanly laid or reacted contacts on bare 6H-SiC, it was 0.39 eV off (root mean square), and 0.18 eV too high on average. Seven more, on oxygen-covered 3C-SiC, were 0.71 eV too low. Over all 15, the difference between two contacts was 0.51 eV off, which is worse than the 0.41 eV of predicting none, and had the right sign in only 12 of 23 pairs that differ by 0.2 eV or more. Most compounds, and interface energies, are unchecked. The calculated gaps are 0.11 to 0.14 eV under the measured ones in Hara's thesis (Kyoto University). So these values are this method's, and aren't known to be a real contact's.", "properties": {}}, "notes": ["on this polar face the barrier is rough, as the potential's slope in the semiconductor's middle is followed in a straight line to the face", "every interface is clean and at 0 K; the search lets the outer 3 to 4 Å of each crystal mix, which for a reactive metal can take up most or all of the contact, as that may be only 11 Å thick", "the search is short and can miss the lowest arrangement, and the barriers have no image lowering or band bending", "the k-mesh is shifted to leave out the zone's centre, so states at a band's very edge aren't sampled; a negative barrier means that the Fermi level lies in the band, and its size is rough", "VASP supplied the band edges' small steps from the k-mesh to the true extrema, and the spin–orbit shift", "the search could add or remove outer atoms, so the element that meets the contact needn't be the one that usually ends this face"], "caution": "Some of these results are doubtful; see the notes after them.", "electron_barrier_eV": 1.4, "hole_barrier_eV": 1.73, "hse06_band_gap_eV": 3.14, "interface_energy_J_per_m2": 1.38, "interface_energy_with_no_reservoir_J_per_m2": 1.92, "values_are": "means over the cells", "cells_without_a_result": 0, "barrier_standard_error_eV": 0.44, "barrier_standard_error_is": "from these cells' scatter", "chemical_potentials_against_the_elements_eV": {"Si": -0.36, "C": -0.36, "Rh": -0.52, "Sn": -0.52}, "cells": [{"contact_face": "(201)", "contact_strains_percent": [6.8, 3.4], "area_angstrom2": 65.5, "formula": "C72Rh25Si81Sn22", "electron_barrier_eV": 1.84, "hole_barrier_eV": 1.29, "interface_energy_J_per_m2": 1.3, "rough_electron_barrier_at_the_opposite_face_eV": 1.31, "k_mesh": [6, 2, 1], "largest_force_eV_per_angstrom": 0.114, "relaxation_settled": true, "thickest_mixed_layer_angstrom": 1.5, "contact_atoms": 47, "contact_atoms_over_3.6_angstrom_from_the_semiconductors": 27, "structure_from_the_learned_potential": {"lattice_angstrom": [[0.0, 5.327, 0.0], [-12.303, 0.0, 0.0], [-1.608, 2.162, 37.937]], "species": ["Sn", "Rh", "Rh", "Sn", "Sn", "Rh", "Sn", "Si", "Sn", "Sn", "Rh", "Rh", "Rh", "Rh", "Rh", "Rh", "Si", "Si", "Si", "Si", "Si", "Si", "Si", "Si", "C", "C", "C", "C", "C", "C", "C", "C", "Si", "Si", "Si", "Si", "Si", "Si", "Si", "Si", "C", "C", "C", "C", "C", "C", "C", "C", "Si", "Si", "Si", "Si", "Si", "Si", "Si", "Si", "C", "C", "C", "C", "C", "C", "C", "C", "Si", "Si", "Si", "Si", "Si", "Si", "Si", "Si", "C", "C", "C", "C", "C", "C", "C", "C", "Si", "Si", "Si", "Si", "Si", "Si", "Si", "Si", "C", "C", "C", "C", "C", "C", "C", "C", "Si", "Si", "Si", "Si", "Si", "Si", "Si", "Si", "C", "C", "C", "C", "C", "C", "C", "C", "Si", "Si", "Si", "Si", "Si", "Si", "Si", "Si", "C", "C", "C", "C", "C", "C", "C", "C", "Si", "Si", "Si", "Si", "Si", "Si", "Si", "Si", "C", "C", "C", "C", "C", "C", "C", "C", "Si", "Si", "Si", "Si", "Si", "Si", "Si", "Si", "C", "C", "C", "C", "C", "C", "C", "C", "Si", "Si", "Si", "Si", "Si", "Si", "Si", "Si", "Sn", "Rh", "Rh", "Sn", "Sn", "Rh", "Sn", "Rh", "Rh", "Sn", "Rh", "Sn", "Sn", "Rh", "Rh", "Sn", "Sn", "Rh", "Rh", "Sn", "Sn", "Rh", "Rh", "Sn", "Sn", "Rh", "Rh", "Sn", "Sn", "Rh", "Rh", "Sn"], "cartesian_positions_angstrom": [[-7.862, 2.816, -16.349], [-1.516, 1.696, -16.78], [-10.7, 3.034, -16.513], [-4.591, 2.265, -16.051], [-2.908, 4.934, -16.039], [-8.802, 0.207, -16.127], [-11.663, 0.258, -16.175], [-6.634, 5.108, -15.183], [-0.626, 3.154, -14.904], [-9.998, 1.853, -14.205], [-5.881, 3.322, -13.854], [-1.585, 0.731, -13.809], [-10.836, 4.512, -13.78], [-4.717, 0.678, -13.753], [-2.966, 3.449, -13.685], [-7.632, 1.23, -13.662], [-8.959, 5.019, -12.327], [-6.338, 5.147, -12.312], [-12.123, 0.411, -12.314], [-3.073, 5.26, -12.272], [-4.501, 2.476, -12.249], [-7.692, 2.997, -12.212], [-1.384, 2.522, -12.207], [-11.345, 2.821, -12.144], [-9.215, 0.012, -10.431], [-12.284, 0.038, -10.429], [-3.073, 5.295, -10.409], [-6.16, 5.299, -10.421], [-4.607, 2.617, -10.399], [-7.673, 2.681, -10.357], [-10.796, 2.717, -10.353], [-1.561, 2.623, -10.338], [-9.234, 1.791, -9.817], [-1.516, 4.431, -9.793], [-4.623, 4.41, -9.79], [-6.163, 1.75, -9.778], [-10.751, 4.484, -9.764], [-3.08, 1.74, -9.737], [-7.697, 4.448, -9.733], [-0.004, 1.782, -9.701], [-9.232, 1.781, -7.904], [-4.615, 4.426, -7.901], [-1.531, 4.44, -7.897], [-6.152, 1.762, -7.889], [-10.764, 4.458, -7.876], [-3.082, 1.758, -7.865], [-7.691, 4.445, -7.86], [-12.304, 1.775, -7.84], [-3.073, 3.545, -7.252], [-9.231, 3.552, -7.244], [-6.153, 3.542, -7.246], [-7.698, 0.893, -7.242], [-4.621, 0.873, -7.241], [-12.298, 3.56, -7.237], [-10.756, 0.896, -7.23], [-1.538, 0.88, -7.227], [-12.303, 3.556, -5.349], [-1.538, 0.885, -5.344], [-9.228, 3.552, -5.352], [-10.761, 0.891, -5.344], [-6.149, 3.548, -5.356], [-7.692, 0.891, -5.351], [-3.074, 3.549, -5.359], [-4.616, 0.881, -5.352], [-10.764, 4.441, -4.72], [-12.302, 1.778, -4.721], [-7.689, 4.439, -4.726], [-9.226, 1.778, -4.719], [-4.613, 4.435, -4.723], [-6.152, 1.773, -4.722], [-1.539, 4.437, -4.72], [-3.078, 1.773, -4.723], [-10.765, 4.44, -2.836], [-12.303, 1.776, -2.836], [-7.69, 4.44, -2.836], [-9.227, 1.776, -2.836], [-4.614, 4.44, -2.836], [-6.152, 1.776, -2.836], [-1.538, 4.44, -2.836], [-3.076, 1.776, -2.836], [-9.227, 5.327, -2.205], [-10.765, 2.664, -2.205], [-6.152, 5.327, -2.205], [-7.69, 2.664, -2.205], [-3.076, 5.327, -2.205], [-4.614, 2.664, -2.205], [0.0, 0.0, -2.205], [-1.538, 2.664, -2.205], [-9.227, 5.327, -0.312], [-10.765, 2.664, -0.312], [-6.152, 5.327, -0.312], [-7.69, 2.664, -0.312], [-3.076, 5.327, -0.312], [-4.614, 2.664, -0.312], [0.0, 0.0, -0.312], [-1.538, 2.664, -0.312], [-10.765, 4.44, 0.312], [-12.303, 1.776, 0.312], [-7.69, 4.44, 0.312], [-9.227, 1.776, 0.312], [-4.614, 4.44, 0.312], [-6.152, 1.776, 0.312], [-1.538, 4.44, 0.312], [-3.076, 1.776, 0.312], [-10.765, 4.44, 2.199], [-12.303, 1.776, 2.199], [-7.69, 4.44, 2.199], [-9.227, 1.776, 2.199], [-4.614, 4.44, 2.199], [-6.152, 1.776, 2.199], [-1.538, 4.44, 2.199], [-3.076, 1.776, 2.199], [-12.303, 3.552, 2.83], [-1.538, 0.888, 2.83], [-9.227, 3.552, 2.83], [-10.765, 0.888, 2.83], [-6.152, 3.552, 2.83], [-7.69, 0.888, 2.83], [-3.076, 3.552, 2.83], [-4.614, 0.888, 2.83], [-12.307, 3.554, 4.725], [-1.54, 0.888, 4.731], [-9.226, 3.554, 4.722], [-10.766, 0.889, 4.724], [-6.149, 3.552, 4.727], [-7.686, 0.891, 4.725], [-3.077, 3.554, 4.73], [-4.609, 0.889, 4.73], [-10.767, 4.438, 5.342], [-12.307, 1.779, 5.343], [-7.685, 4.442, 5.341], [-9.227, 1.777, 5.34], [-4.614, 4.441, 5.357], [-6.143, 1.775, 5.353], [-1.543, 4.438, 5.361], [-3.074, 1.781, 5.358], [-12.304, 1.78, 7.229], [-7.686, 4.441, 7.227], [-9.224, 1.776, 7.228], [-10.768, 4.436, 7.231], [-3.071, 1.787, 7.252], [-4.62, 4.445, 7.252], [-6.139, 1.775, 7.248], [-1.546, 4.438, 7.26], [-9.222, 5.321, 7.842], [-7.68, 2.669, 7.848], [-12.303, 0.014, 7.853], [-10.772, 2.654, 7.856], [-3.092, 0.019, 7.884], [-6.159, 5.323, 7.888], [-4.602, 2.676, 7.897], [-1.528, 2.651, 7.904], [-9.237, 5.312, 9.735], [-7.678, 2.663, 9.738], [-12.298, 0.018, 9.74], [-10.766, 2.638, 9.757], [-3.105, 0.046, 9.771], [-6.189, 5.319, 9.796], [-4.601, 2.694, 9.808], [-1.503, 2.648, 9.822], [-1.544, 4.457, 10.259], [-9.212, 1.769, 10.286], [-10.774, 4.421, 10.292], [-6.145, 1.775, 10.344], [-4.628, 4.48, 10.493], [-7.729, 4.418, 10.495], [-3.066, 1.824, 10.544], [-12.264, 1.746, 10.589], [-2.065, 4.959, 12.69], [-8.121, 4.018, 12.782], [-4.803, 4.957, 12.82], [-11.091, 4.16, 12.839], [-9.11, 1.366, 12.869], [-3.069, 2.185, 12.958], [-5.792, 2.39, 12.961], [-12.007, 1.49, 13.05], [-0.635, 3.994, 14.777], [-6.917, 5.08, 14.758], [-9.791, 5.126, 15.02], [-3.761, 3.983, 15.064], [-1.58, 1.468, 15.074], [-7.909, 2.387, 15.186], [-4.745, 1.307, 15.345], [-10.673, 2.383, 15.436], [-11.803, 5.049, 16.917], [-5.673, 4.001, 16.983], [-2.38, 5.147, 17.013], [-8.588, 4.06, 17.274], [-6.591, 1.413, 17.332], [-0.541, 2.45, 17.453], [-9.411, 1.332, 17.636], [-3.383, 2.332, 17.619], [-4.601, 5.035, 19.186], [-10.498, 4.055, 19.189], [-7.355, 5.027, 19.496], [-1.26, 4.221, 19.287], [-11.352, 1.473, 19.44], [-5.466, 2.446, 19.562], [-2.492, 1.215, 19.81], [-8.18, 2.34, 19.956]]}, "structure_relaxed_in_r2scan": {"lattice_angstrom": [[0.0, 5.327, 0.0], [-12.303, 0.0, 0.0], [-1.597, 2.155, 37.936]], "species": ["Sn", "Rh", "Rh", "Sn", "Sn", "Rh", "Sn", "Si", "Sn", "Sn", "Rh", "Rh", "Rh", "Rh", "Rh", "Rh", "Si", "Si", "Si", "Si", "Si", "Si", "Si", "Si", "C", "C", "C", "C", "C", "C", "C", "C", "Si", "Si", "Si", "Si", "Si", "Si", "Si", "Si", "C", "C", "C", "C", "C", "C", "C", "C", "Si", "Si", "Si", "Si", "Si", "Si", "Si", "Si", "C", "C", "C", "C", "C", "C", "C", "C", "Si", "Si", "Si", "Si", "Si", "Si", "Si", "Si", "C", "C", "C", "C", "C", "C", "C", "C", "Si", "Si", "Si", "Si", "Si", "Si", "Si", "Si", "C", "C", "C", "C", "C", "C", "C", "C", "Si", "Si", "Si", "Si", "Si", "Si", "Si", "Si", "C", "C", "C", "C", "C", "C", "C", "C", "Si", "Si", "Si", "Si", "Si", "Si", "Si", "Si", "C", "C", "C", "C", "C", "C", "C", "C", "Si", "Si", "Si", "Si", "Si", "Si", "Si", "Si", "C", "C", "C", "C", "C", "C", "C", "C", "Si", "Si", "Si", "Si", "Si", "Si", "Si", "Si", "C", "C", "C", "C", "C", "C", "C", "C", "Si", "Si", "Si", "Si", "Si", "Si", "Si", "Si", "Sn", "Rh", "Rh", "Sn", "Sn", "Rh", "Sn", "Rh", "Rh", "Sn", "Rh", "Sn", "Sn", "Rh", "Rh", "Sn", "Sn", "Rh", "Rh", "Sn", "Sn", "Rh", "Rh", "Sn", "Sn", "Rh", "Rh", "Sn", "Sn", "Rh", "Rh", "Sn"], "cartesian_positions_angstrom": [[-7.864, 2.844, -16.374], [-1.538, 1.616, -16.862], [-10.636, 3.089, -16.507], [-4.627, 2.253, -16.07], [-2.9, 4.897, -16.047], [-8.766, 0.228, -16.15], [-11.667, 0.257, -16.153], [-6.623, 5.152, -15.143], [-0.651, 3.109, -14.998], [-10.028, 1.827, -14.178], [-5.906, 3.311, -13.887], [-1.578, 0.757, -13.79], [-10.789, 4.471, -13.759], [-4.753, 0.694, -13.77], [-2.961, 3.494, -13.708], [-7.676, 1.212, -13.608], [-8.97, 5.001, -12.296], [-6.322, 5.134, -12.298], [-12.142, 0.375, -12.319], [-3.085, 5.285, -12.278], [-4.488, 2.497, -12.275], [-7.665, 2.998, -12.204], [-1.409, 2.548, -12.228], [-11.357, 2.83, -12.138], [-9.215, 0.006, -10.413], [-12.282, 0.043, -10.419], [-3.072, 5.302, -10.405], [-6.159, 5.293, -10.407], [-4.605, 2.622, -10.408], [-7.669, 2.681, -10.347], [-10.791, 2.716, -10.352], [-1.554, 2.63, -10.343], [-9.231, 1.788, -9.816], [-1.518, 4.436, -9.795], [-4.617, 4.411, -9.79], [-6.156, 1.75, -9.782], [-10.752, 4.484, -9.759], [-3.078, 1.746, -9.744], [-7.695, 4.444, -9.72], [-0.002, 1.786, -9.702], [-9.232, 1.784, -7.898], [-4.614, 4.426, -7.895], [-1.53, 4.44, -7.892], [-6.148, 1.763, -7.884], [-10.763, 4.459, -7.869], [-3.08, 1.759, -7.866], [-7.69, 4.446, -7.85], [-12.302, 1.778, -7.839], [-3.072, 3.545, -7.255], [-9.231, 3.554, -7.243], [-6.15, 3.542, -7.247], [-7.695, 0.896, -7.245], [-4.618, 0.874, -7.244], [-12.298, 3.562, -7.238], [-10.756, 0.897, -7.232], [-1.538, 0.881, -7.234], [-12.303, 3.556, -5.347], [-1.539, 0.884, -5.345], [-9.23, 3.551, -5.349], [-10.761, 0.891, -5.342], [-6.149, 3.547, -5.352], [-7.691, 0.892, -5.35], [-3.074, 3.549, -5.357], [-4.616, 0.881, -5.35], [-10.764, 4.441, -4.721], [-12.302, 1.777, -4.723], [-7.69, 4.44, -4.727], [-9.226, 1.778, -4.719], [-4.613, 4.435, -4.724], [-6.152, 1.773, -4.723], [-1.539, 4.438, -4.721], [-3.078, 1.773, -4.725], [-10.765, 4.44, -2.836], [-12.303, 1.776, -2.836], [-7.69, 4.44, -2.836], [-9.227, 1.776, -2.836], [-4.614, 4.44, -2.836], [-6.152, 1.776, -2.836], [-1.538, 4.44, -2.836], [-3.076, 1.776, -2.836], [-9.227, 5.327, -2.205], [-10.765, 2.664, -2.205], [-6.152, 5.327, -2.205], [-7.69, 2.664, -2.205], [-3.076, 5.327, -2.205], [-4.614, 2.664, -2.205], [0.0, 0.0, -2.205], [-1.538, 2.664, -2.205], [-9.227, 5.327, -0.312], [-10.765, 2.664, -0.312], [-6.152, 5.327, -0.312], [-7.69, 2.664, -0.312], [-3.076, 5.327, -0.312], [-4.614, 2.664, -0.312], [0.0, 0.0, -0.312], [-1.538, 2.664, -0.312], [-10.765, 4.44, 0.312], [-12.303, 1.776, 0.312], [-7.69, 4.44, 0.312], [-9.227, 1.776, 0.312], [-4.614, 4.44, 0.312], [-6.152, 1.776, 0.312], [-1.538, 4.44, 0.312], [-3.076, 1.776, 0.312], [-10.765, 4.44, 2.199], [-12.303, 1.776, 2.199], [-7.69, 4.44, 2.199], [-9.227, 1.776, 2.199], [-4.614, 4.44, 2.199], [-6.152, 1.776, 2.199], [-1.538, 4.44, 2.199], [-3.076, 1.776, 2.199], [-12.303, 3.552, 2.83], [-1.538, 0.888, 2.83], [-9.227, 3.552, 2.83], [-10.765, 0.888, 2.83], [-6.152, 3.552, 2.83], [-7.69, 0.888, 2.83], [-3.076, 3.552, 2.83], [-4.614, 0.888, 2.83], [-12.307, 3.554, 4.719], [-1.539, 0.888, 4.726], [-9.225, 3.554, 4.718], [-10.765, 0.89, 4.719], [-6.149, 3.551, 4.723], [-7.684, 0.89, 4.72], [-3.078, 3.553, 4.725], [-4.608, 0.887, 4.726], [-10.767, 4.439, 5.341], [-12.306, 1.78, 5.346], [-7.684, 4.442, 5.346], [-9.224, 1.778, 5.341], [-4.614, 4.44, 5.36], [-6.143, 1.775, 5.356], [-1.542, 4.438, 5.36], [-3.073, 1.781, 5.361], [-12.302, 1.781, 7.226], [-7.686, 4.441, 7.229], [-9.222, 1.778, 7.222], [-10.768, 4.437, 7.223], [-3.071, 1.787, 7.251], [-4.618, 4.443, 7.25], [-6.137, 1.774, 7.244], [-1.544, 4.438, 7.252], [-9.226, 5.324, 7.842], [-7.676, 2.666, 7.851], [-12.303, 0.013, 7.853], [-10.768, 2.656, 7.857], [-3.089, 0.018, 7.886], [-6.156, 5.325, 7.89], [-4.603, 2.674, 7.903], [-1.526, 2.652, 7.905], [-9.232, 5.324, 9.732], [-7.669, 2.667, 9.739], [-12.295, 0.018, 9.734], [-10.758, 2.647, 9.754], [-3.094, 0.04, 9.769], [-6.176, 5.323, 9.802], [-4.602, 2.689, 9.81], [-1.5, 2.648, 9.823], [-1.536, 4.455, 10.277], [-9.205, 1.78, 10.284], [-10.771, 4.427, 10.293], [-6.142, 1.777, 10.374], [-4.616, 4.473, 10.479], [-7.72, 4.432, 10.485], [-3.066, 1.819, 10.539], [-12.256, 1.752, 10.565], [-2.051, 4.951, 12.685], [-8.151, 4.015, 12.758], [-4.798, 4.979, 12.805], [-11.074, 4.17, 12.856], [-9.126, 1.368, 12.881], [-3.108, 2.199, 12.987], [-5.811, 2.388, 12.967], [-12.004, 1.487, 13.031], [-0.631, 3.954, 14.781], [-6.927, 5.056, 14.731], [-9.782, 5.144, 15.035], [-3.745, 3.967, 15.051], [-1.597, 1.443, 15.046], [-7.94, 2.407, 15.199], [-4.793, 1.252, 15.364], [-10.675, 2.393, 15.434], [-11.823, 5.07, 16.895], [-5.642, 3.937, 16.968], [-2.388, 5.16, 17.034], [-8.572, 4.068, 17.273], [-6.608, 1.407, 17.328], [-0.532, 2.479, 17.399], [-9.451, 1.322, 17.613], [-3.371, 2.327, 17.648], [-4.602, 5.019, 19.149], [-10.496, 4.06, 19.161], [-7.344, 5.068, 19.479], [-1.212, 4.215, 19.294], [-11.384, 1.503, 19.416], [-5.52, 2.443, 19.595], [-2.495, 1.158, 19.837], [-8.228, 2.345, 19.917]]}}, {"contact_face": "(210)", "contact_strains_percent": [6.8, 3.4], "area_angstrom2": 65.5, "formula": "C64Rh24Si71Sn21", "electron_barrier_eV": 0.96, "hole_barrier_eV": 2.17, "interface_energy_J_per_m2": 1.46, "rough_electron_barrier_at_the_opposite_face_eV": 1.92, "k_mesh": [6, 2, 1], "largest_force_eV_per_angstrom": 0.117, "relaxation_settled": true, "thickest_mixed_layer_angstrom": 1.1, "contact_atoms": 45, "contact_atoms_over_3.6_angstrom_from_the_semiconductors": 26, "structure_from_the_learned_potential": {"lattice_angstrom": [[0.0, 5.327, 0.0], [-12.303, 0.0, 0.0], [5.029, -1.908, 34.53]], "species": ["Rh", "Rh", "Sn", "Sn", "Sn", "Sn", "Rh", "Rh", "Rh", "Rh", "Si", "Sn", "Rh", "Si", "Si", "Si", "Si", "Si", "Si", "C", "C", "C", "C", "C", "C", "C", "C", "Si", "Si", "Si", "Si", "Si", "Si", "Si", "Si", "C", "C", "C", "C", "C", "C", "C", "C", "Si", "Si", "Si", "Si", "Si", "Si", "Si", "Si", "C", "C", "C", "C", "C", "C", "C", "C", "Si", "Si", "Si", "Si", "Si", "Si", "Si", "Si", "C", "C", "C", "C", "C", "C", "C", "C", "Si", "Si", "Si", "Si", "Si", "Si", "Si", "Si", "C", "C", "C", "C", "C", "C", "C", "C", "Si", "Si", "Si", "Si", "Si", "Si", "Si", "Si", "C", "C", "C", "C", "C", "C", "C", "C", "Si", "Si", "Si", "Si", "Si", "Si", "Si", "Si", "C", "C", "C", "C", "C", "C", "C", "C", "Si", "Si", "Si", "Si", "Si", "Si", "Si", "Si", "C", "C", "C", "C", "C", "C", "C", "C", "Si", "Si", "Si", "Si", "Si", "Si", "Si", "Si", "Rh", "Rh", "Rh", "Sn", "Sn", "Sn", "Sn", "Rh", "Rh", "Rh", "Rh", "Sn", "Sn", "Sn", "Sn", "Rh", "Rh", "Rh", "Rh", "Sn", "Sn", "Sn", "Sn", "Rh", "Rh", "Rh", "Rh", "Sn", "Sn", "Sn", "Sn", "Rh", "Rh"], "cartesian_positions_angstrom": [[-9.543, 1.82, -13.175], [-6.662, 0.259, -13.337], [-2.419, 2.083, -13.384], [-11.814, 0.451, -12.639], [-6.962, 2.886, -12.562], [-3.805, 4.569, -12.377], [-4.659, 1.69, -11.498], [-8.91, 4.469, -11.314], [-12.648, 3.551, -11.173], [-1.756, 0.854, -11.145], [-6.425, 0.231, -11.019], [-9.447, 1.739, -10.352], [-4.537, 4.171, -9.923], [-10.932, 4.541, -9.896], [-12.266, 1.656, -9.79], [-3.122, 2.128, -9.721], [-1.961, 4.372, -9.694], [-6.01, 2.215, -9.621], [-7.417, 4.056, -9.595], [-10.785, 4.433, -7.972], [-0.014, 1.77, -7.904], [-3.082, 1.796, -7.851], [-9.221, 1.77, -7.951], [-1.574, 4.441, -7.85], [-6.117, 1.784, -7.813], [-7.668, 4.424, -7.808], [-4.612, 4.438, -7.77], [-7.692, 0.902, -7.294], [-12.322, 3.553, -7.294], [-10.755, 0.887, -7.311], [-9.245, 3.531, -7.303], [-1.551, 0.893, -7.255], [-4.597, 0.867, -7.233], [-3.102, 3.56, -7.18], [-6.114, 3.563, -7.152], [-12.301, 3.553, -5.381], [-1.537, 0.889, -5.356], [-9.239, 3.548, -5.384], [-10.763, 0.882, -5.39], [-6.154, 3.551, -5.291], [-7.692, 0.891, -5.373], [-3.07, 3.549, -5.305], [-4.607, 0.892, -5.33], [-10.768, 4.438, -4.743], [-12.299, 1.776, -4.743], [-7.701, 4.443, -4.731], [-9.23, 1.774, -4.744], [-4.61, 4.443, -4.706], [-6.152, 1.769, -4.718], [-1.532, 4.439, -4.726], [-3.072, 1.774, -4.713], [-10.765, 4.44, -2.836], [-12.303, 1.776, -2.836], [-7.69, 4.44, -2.836], [-9.227, 1.776, -2.836], [-4.614, 4.44, -2.836], [-6.152, 1.776, -2.836], [-1.538, 4.44, -2.836], [-3.076, 1.776, -2.836], [-9.227, 5.327, -2.205], [-10.765, 2.664, -2.205], [-6.152, 5.327, -2.205], [-7.69, 2.664, -2.205], [-3.076, 5.327, -2.205], [-4.614, 2.664, -2.205], [0.0, 0.0, -2.205], [-1.538, 2.664, -2.205], [-9.227, 5.327, -0.312], [-10.765, 2.664, -0.312], [-6.152, 5.327, -0.312], [-7.69, 2.664, -0.312], [-3.076, 5.327, -0.312], [-4.614, 2.664, -0.312], [0.0, 0.0, -0.312], [-1.538, 2.664, -0.312], [-10.765, 4.44, 0.312], [-12.303, 1.776, 0.312], [-7.69, 4.44, 0.312], [-9.227, 1.776, 0.312], [-4.614, 4.44, 0.312], [-6.152, 1.776, 0.312], [-1.538, 4.44, 0.312], [-3.076, 1.776, 0.312], [-10.765, 4.44, 2.199], [-12.303, 1.776, 2.199], [-7.69, 4.44, 2.199], [-9.227, 1.776, 2.199], [-4.614, 4.44, 2.199], [-6.152, 1.776, 2.199], [-1.538, 4.44, 2.199], [-3.076, 1.776, 2.199], [-12.303, 3.552, 2.83], [-1.538, 0.888, 2.83], [-9.227, 3.552, 2.83], [-10.765, 0.888, 2.83], [-6.152, 3.552, 2.83], [-7.69, 0.888, 2.83], [-3.076, 3.552, 2.83], [-4.614, 0.888, 2.83], [-12.302, 3.552, 4.733], [-1.536, 0.883, 4.731], [-9.228, 3.558, 4.725], [-10.765, 0.891, 4.726], [-6.152, 3.553, 4.733], [-7.69, 0.892, 4.726], [-3.076, 3.552, 4.738], [-4.611, 0.888, 4.73], [-10.764, 4.445, 5.349], [-12.302, 1.774, 5.347], [-7.693, 4.446, 5.347], [-9.229, 1.783, 5.343], [-4.617, 4.442, 5.35], [-6.151, 1.773, 5.342], [-1.534, 4.436, 5.356], [-3.07, 1.773, 5.344], [-9.229, 1.794, 7.23], [-6.146, 1.768, 7.24], [-7.701, 4.453, 7.242], [-3.067, 1.768, 7.247], [-12.301, 1.77, 7.243], [-10.76, 4.45, 7.245], [-4.622, 4.44, 7.26], [-1.532, 4.432, 7.267], [-4.606, 2.654, 7.834], [-7.688, 2.674, 7.84], [-3.076, 5.323, 7.87], [-12.284, 5.327, 7.878], [-1.525, 2.647, 7.877], [-10.77, 2.673, 7.864], [-6.179, 5.322, 7.883], [-9.233, 0.032, 7.878], [-4.592, 2.655, 9.725], [-7.665, 2.68, 9.726], [-10.788, 2.675, 9.754], [-12.283, 5.321, 9.77], [-9.241, 0.081, 9.773], [-3.084, 5.315, 9.802], [-1.52, 2.636, 9.81], [-6.214, 5.315, 9.834], [-6.15, 1.792, 10.322], [-4.644, 4.427, 10.359], [-1.516, 4.435, 10.339], [-3.053, 1.754, 10.415], [-9.221, 1.906, 10.413], [-12.275, 1.764, 10.455], [-7.817, 4.411, 10.47], [-10.685, 4.41, 10.475], [-4.619, 2.586, 12.023], [-12.29, 5.304, 12.066], [-9.156, 3.618, 12.378], [-5.109, 0.032, 12.911], [-2.094, 3.636, 12.917], [-9.751, 0.979, 13.059], [-6.865, 2.686, 13.567], [-2.564, 1.078, 13.714], [-11.927, 2.593, 13.733], [-7.541, 5.275, 14.283], [-4.096, 3.68, 14.718], [-0.145, 0.1, 14.67], [-9.683, 3.685, 15.046], [-4.463, 1.045, 15.632], [-1.703, 2.67, 15.769], [-9.895, 1.143, 15.917], [-6.707, 2.443, 16.202], [-2.21, 5.248, 16.566], [-11.737, 3.767, 16.636], [-7.466, -0.065, 16.904], [-4.492, 3.683, 17.375], [-11.945, 1.022, 17.602], [-8.871, 2.562, 18.002], [-4.721, 1.129, 18.363], [-1.904, 2.552, 18.397], [-9.718, 5.038, 18.606], [-6.552, 3.906, 19.026], [-2.432, -0.003, 19.165], [-11.926, 3.682, 19.359], [-6.732, 1.086, 20.041], [-4.062, 2.74, 20.407], [0.11, 1.064, 20.279], [-8.8, 2.674, 20.644]]}, "structure_relaxed_in_r2scan": {"lattice_angstrom": [[0.0, 5.327, 0.0], [-12.303, 0.0, 0.0], [4.958, -1.947, 34.546]], "species": ["Rh", "Rh", "Sn", "Sn", "Sn", "Sn", "Rh", "Rh", "Rh", "Rh", "Si", "Sn", "Rh", "Si", "Si", "Si", "Si", "Si", "Si", "C", "C", "C", "C", "C", "C", "C", "C", "Si", "Si", "Si", "Si", "Si", "Si", "Si", "Si", "C", "C", "C", "C", "C", "C", "C", "C", "Si", "Si", "Si", "Si", "Si", "Si", "Si", "Si", "C", "C", "C", "C", "C", "C", "C", "C", "Si", "Si", "Si", "Si", "Si", "Si", "Si", "Si", "C", "C", "C", "C", "C", "C", "C", "C", "Si", "Si", "Si", "Si", "Si", "Si", "Si", "Si", "C", "C", "C", "C", "C", "C", "C", "C", "Si", "Si", "Si", "Si", "Si", "Si", "Si", "Si", "C", "C", "C", "C", "C", "C", "C", "C", "Si", "Si", "Si", "Si", "Si", "Si", "Si", "Si", "C", "C", "C", "C", "C", "C", "C", "C", "Si", "Si", "Si", "Si", "Si", "Si", "Si", "Si", "C", "C", "C", "C", "C", "C", "C", "C", "Si", "Si", "Si", "Si", "Si", "Si", "Si", "Si", "Rh", "Rh", "Rh", "Sn", "Sn", "Sn", "Sn", "Rh", "Rh", "Rh", "Rh", "Sn", "Sn", "Sn", "Sn", "Rh", "Rh", "Rh", "Rh", "Sn", "Sn", "Sn", "Sn", "Rh", "Rh", "Rh", "Rh", "Sn", "Sn", "Sn", "Sn", "Rh", "Rh"], "cartesian_positions_angstrom": [[-9.593, 1.823, -13.144], [-6.614, 0.263, -13.361], [-2.41, 2.049, -13.368], [-11.834, 0.406, -12.719], [-6.947, 2.906, -12.617], [-3.807, 4.59, -12.362], [-4.682, 1.745, -11.506], [-8.977, 4.506, -11.297], [-12.419, 3.458, -11.149], [-1.76, 0.808, -11.144], [-6.336, 0.177, -11.051], [-9.531, 1.764, -10.361], [-4.492, 4.124, -9.913], [-10.906, 4.642, -9.834], [-12.321, 1.588, -9.745], [-3.126, 2.08, -9.718], [-1.812, 4.31, -9.715], [-6.003, 2.255, -9.62], [-7.461, 4.064, -9.624], [-10.776, 4.449, -7.936], [-0.022, 1.76, -7.873], [-3.078, 1.784, -7.855], [-9.241, 1.781, -7.959], [-1.558, 4.423, -7.849], [-6.117, 1.79, -7.818], [-7.665, 4.43, -7.83], [-4.602, 4.433, -7.786], [-7.694, 0.906, -7.308], [-12.314, 3.55, -7.277], [-10.762, 0.893, -7.279], [-9.239, 3.541, -7.297], [-1.554, 0.875, -7.247], [-4.599, 0.866, -7.24], [-3.094, 3.552, -7.194], [-6.114, 3.567, -7.161], [-12.299, 3.551, -5.368], [-1.539, 0.885, -5.349], [-9.236, 3.551, -5.378], [-10.762, 0.886, -5.369], [-6.151, 3.554, -5.295], [-7.698, 0.894, -5.378], [-3.068, 3.545, -5.31], [-4.609, 0.891, -5.332], [-10.766, 4.437, -4.74], [-12.301, 1.776, -4.738], [-7.698, 4.444, -4.735], [-9.229, 1.779, -4.741], [-4.606, 4.443, -4.712], [-6.154, 1.771, -4.725], [-1.533, 4.437, -4.725], [-3.074, 1.772, -4.716], [-10.765, 4.44, -2.836], [-12.303, 1.776, -2.836], [-7.69, 4.44, -2.836], [-9.227, 1.776, -2.836], [-4.614, 4.44, -2.836], [-6.152, 1.776, -2.836], [-1.538, 4.44, -2.836], [-3.076, 1.776, -2.836], [-9.227, 5.327, -2.205], [-10.765, 2.664, -2.205], [-6.152, 5.327, -2.205], [-7.69, 2.664, -2.205], [-3.076, 5.327, -2.205], [-4.614, 2.664, -2.205], [0.0, 0.0, -2.205], [-1.538, 2.664, -2.205], [-9.227, 5.327, -0.312], [-10.765, 2.664, -0.312], [-6.152, 5.327, -0.312], [-7.69, 2.664, -0.312], [-3.076, 5.327, -0.312], [-4.614, 2.664, -0.312], [0.0, 0.0, -0.312], [-1.538, 2.664, -0.312], [-10.765, 4.44, 0.312], [-12.303, 1.776, 0.312], [-7.69, 4.44, 0.312], [-9.227, 1.776, 0.312], [-4.614, 4.44, 0.312], [-6.152, 1.776, 0.312], [-1.538, 4.44, 0.312], [-3.076, 1.776, 0.312], [-10.765, 4.44, 2.199], [-12.303, 1.776, 2.199], [-7.69, 4.44, 2.199], [-9.227, 1.776, 2.199], [-4.614, 4.44, 2.199], [-6.152, 1.776, 2.199], [-1.538, 4.44, 2.199], [-3.076, 1.776, 2.199], [-12.303, 3.552, 2.83], [-1.538, 0.888, 2.83], [-9.227, 3.552, 2.83], [-10.765, 0.888, 2.83], [-6.152, 3.552, 2.83], [-7.69, 0.888, 2.83], [-3.076, 3.552, 2.83], [-4.614, 0.888, 2.83], [-12.304, 3.549, 4.731], [-1.536, 0.885, 4.727], [-9.23, 3.556, 4.725], [-10.763, 0.888, 4.726], [-6.151, 3.551, 4.733], [-7.689, 0.887, 4.726], [-3.077, 3.551, 4.736], [-4.612, 0.887, 4.729], [-10.766, 4.442, 5.351], [-12.302, 1.771, 5.348], [-7.694, 4.441, 5.348], [-9.227, 1.781, 5.344], [-4.617, 4.441, 5.354], [-6.151, 1.771, 5.346], [-1.535, 4.439, 5.355], [-3.071, 1.772, 5.345], [-9.228, 1.788, 7.229], [-6.147, 1.765, 7.241], [-7.702, 4.444, 7.241], [-3.071, 1.772, 7.241], [-12.301, 1.768, 7.237], [-10.764, 4.444, 7.245], [-4.624, 4.443, 7.262], [-1.532, 4.434, 7.258], [-4.608, 2.657, 7.846], [-7.688, 2.666, 7.849], [-3.073, 5.326, 7.871], [-12.288, 5.327, 7.884], [-1.524, 2.65, 7.876], [-10.772, 2.667, 7.868], [-6.184, 5.319, 7.894], [-9.234, 0.023, 7.88], [-4.592, 2.667, 9.734], [-7.676, 2.673, 9.736], [-10.787, 2.669, 9.754], [-12.29, 5.316, 9.772], [-9.243, 0.066, 9.769], [-3.08, 5.325, 9.784], [-1.517, 2.65, 9.79], [-6.217, 5.319, 9.839], [-6.159, 1.797, 10.334], [-4.637, 4.452, 10.367], [-1.532, 4.434, 10.36], [-3.039, 1.761, 10.395], [-9.234, 1.873, 10.42], [-12.282, 1.773, 10.442], [-7.811, 4.405, 10.485], [-10.692, 4.403, 10.477], [-4.59, 2.57, 11.958], [-12.239, 5.343, 12.029], [-9.138, 3.658, 12.382], [-5.052, 0.071, 12.898], [-2.095, 3.674, 12.917], [-9.749, 1.003, 13.038], [-6.842, 2.695, 13.545], [-2.529, 1.122, 13.771], [-11.945, 2.634, 13.804], [-7.503, 5.281, 14.243], [-4.145, 3.698, 14.702], [-0.139, 0.111, 14.668], [-9.68, 3.704, 15.034], [-4.49, 1.058, 15.638], [-1.708, 2.713, 15.781], [-9.914, 1.135, 15.88], [-6.717, 2.484, 16.183], [-2.236, 5.266, 16.556], [-11.724, 3.773, 16.666], [-7.464, -0.017, 16.87], [-4.511, 3.681, 17.381], [-11.943, 1.041, 17.584], [-8.918, 2.617, 17.959], [-4.738, 1.111, 18.386], [-1.903, 2.585, 18.398], [-9.677, 5.131, 18.608], [-6.629, 3.861, 18.976], [-2.42, 0.006, 19.141], [-11.901, 3.709, 19.375], [-6.806, 1.021, 20.004], [-4.091, 2.747, 20.392], [0.113, 1.099, 20.252], [-8.904, 2.564, 20.609]]}}], "notes_on_the_results": {"notes": ["in 1 of its 2 cells the two crystals have mixed, so the interface isn't abrupt: the barrier there is that of the mixed layer found, and not of the contact's own crystal and face, and the interface energy includes the heat of that reaction, as far as this thin cell and short search let it go", "the search could add or remove atoms at the chemical potentials given, as if from a reservoir, and the interface energy includes what that gained; had the two crystals been their only source, with pure elements left over, the same cells would give 1.92 J/m², or less if those elements reacted in turn"]}, "run_times": ["structure search with the learned potential PET-MAD, 2 runs (180 to 200 atoms): 745 to 972 s each on 16 vCPUs (AMD EPYC).", "r²SCAN relaxation in our DFT code, 2 runs (180 to 200 atoms): 366 to 814 s each on 16 vCPUs (AMD EPYC).", "r²SCAN single point in our DFT code (200 atoms): 788 s on 16 vCPUs (AMD EPYC).", "r²SCAN single point in our DFT code (180 atoms): 132 s on 16 vCPUs (AMD EPYC)."]}